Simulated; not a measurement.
{"formula": "SnSe", "space_group": "Pnma", "property": "relaxed structure and ground state", "method": {"name": "PBEsol", "program": "VASP 6.6.1", "in_general": "The crystal is relaxed with density functional theory in VASP, a plane-wave PAW code, using PBEsol, a GGA functional, with spin. DFT starts from a learned potential's guess (PET-MAD or PET-OMat) where that lies near the starting structure, and from the starting structure too where the guess goes far. A few collinear magnetic orders are tried wherever a moment survives, and the relaxation keeps the starting symmetry unless such an order lowers it. All this is at 0 K, for perfectly ordered crystals, without zero-point energy, spin–orbit coupling, a Hubbard U or long-range dispersion forces. VASP gives the energies, forces and stresses, and our own optimiser moves the atoms and the cell, with the stress corrected for the finite cutoff."}, "values": {"volume_Å3_per_atom": 25.89, "density_g_per_cm3": 6.34, "formation_energy_eV_per_atom": -0.434, "band_gap_eV": 0.38, "least_direct_gap_eV": 0.47, "magnetic_order": "none"}, "structure": {"cell": {"a": 11.414, "b": 4.15, "c": 4.372}, "sites": [["Sn", "4c", 0.1173, 0.25, 0.0973], ["Se", "4c", 0.3569, 0.25, 0.0232]], "relaxed_in": "PBEsol", "starting_structure": "a calculated one from the Materials Project", "before_relaxation": {"space_group": "Pnma", "cell": {"a": 11.664, "b": 4.126, "c": 4.701}, "sites": [["Sn", "4c", 0.1188, 0.25, 0.1234], ["Se", "4c", 0.3514, 0.25, 0.0092]]}}, "notes_on_the_results": {"notes": ["Relaxed SnSe: space group Pnma, 8 atoms in the primitive cell, 25.89 Å³ per atom, 6.34 g/cm³", "Neighbours: Sn has 6 Se (3 at 2.75 to 2.80 and 3 at 3.27 to 3.40 Å) and 2 Sn at 3.49 Å [1 more Se at 4.02 Å]. Se has 6 Sn (3 at 2.75 to 2.80 and 3 at 3.27 to 3.40 Å).", "The strongest bonds, judged by their lengths, form layers, and the shortest contact between those is Sn–Se at 3.40 Å.", "Formation energy: −0.434 eV per atom, from white Sn (space group I4_1/amd; PBEsol puts this form 30 meV per atom lower than grey Sn) and trigonal Se (space group P3_121).", "Magnetism: no moments survive from a start with parallel spins.", "Band gap (PBEsol): 0.38 eV, indirect, from a point near k = (0, 0, 0.33) to a point near k = (0, 0.32, 0). The least direct gap is 0.47 eV, at a point near k = (0, 0.32, 0). Here k is in the reciprocal axes of the conventional cell."]}, "run_times": {"this_calculation": ["VASP, PBEsol single point (8 atoms, 24 k-points, spin-polarised, light settings): 30 s on 16 vCPUs (AMD EPYC).", "The learned potential PET-OMat, finite-difference Hessian to precondition DFT's relaxation, 3 runs (8 atoms): 7 to 13 s each on 4 vCPUs, summing to 32 s.", "VASP, PBEsol relaxation, 3 runs (8 atoms): from 61 s (50 k-points, 3 steps) to 2.4 min (50 k-points, 8 steps) on 16 vCPUs, summing to 5.2 min.", "VASP, PBEsol single point with band energies (8 atoms, 100 k-points, bands at 202 k-points): 1.8 min on 16 vCPUs (AMD EPYC).", "Together these used 2.0 vCPU-hours."]}}